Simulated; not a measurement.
{"formula": "Li3Cr2TiO6", "space_group": "P-1", "property": "altermagnetism and spin splitting", "method": {"name": "r²SCAN+U (U = 1 eV on Cr and 1.4 eV on Ti)", "program": "dft", "known_error": "Its classing of a given order agreed with a second analysis for all 137 antiferromagnets in our tests, so it is as sure as the calculated order and structure."}, "notes": ["These values belong to the calculated collinear order, which may well not be the real one, and another order would have others.", "In the calculated order, spins are opposed in all of the Cr–Cr pairs at 2.89 Å and in all of the Ti–Ti pairs at 2.93 Å. The real crystal's pattern can be another.", "The remaining notes are on the crystal's structure and ground state.", "The crystal's structure is within 0.1 Å of space group C2/m.", "In our tests on oxides, the gap in r²SCAN with a U missed measured ones by 0.5 eV on average, and was about as often too wide as too narrow.", "r²SCAN+U can choose the wrong magnetic order, or give one to a crystal that really has none.", "With a U, an order of the d orbitals can distort a crystal far more than it really does."], "caution": "The crystal's structure or ground state is in some doubt; see the notes after the results.", "values": {"is_altermagnet": false, "largest_spin_moment_within_a_sphere_μB": 2.39}, "structure": {"cell": {"a": 2.929, "b": 5.874, "c": 6.603, "alpha": 103.36, "beta": 102.76, "gamma": 90.59}, "sites": [["Li", "1a", 0, 0, 0], ["Li", "2i", 0.3317, 0.6654, 0.6569], ["Cr", "2i", 0.3279, 0.1665, 0.6649], ["Ti", "1c", 0, 0.5, 0], ["O", "2i", 0.1636, 0.599, 0.3316], ["O", "2i", 0.1796, 0.0692, 0.3462], ["O", "2i", 0.4891, 0.743, 0.0119]], "relaxed_in": "r²SCAN+U (U = 1 eV on Cr and 1.4 eV on Ti)", "starting_structure": "a calculated one from the Materials Project"}, "ground_state": {"method": "r²SCAN+U", "program": "dft", "energy_above_hull_meV_per_atom": 27, "magnetic_order": "antiferromagnetic"}, "notes_on_the_results": {"notes": ["It isn't an altermagnet, since a translation takes one spin's atoms to the other's, which makes the two spins' bands the same at every k-point. None of the orders that were searched is one.", "The remaining notes are on the crystal's structure and ground state.", "The crystal's relaxation began in space group C2/m with 12 atoms in the primitive cell, and didn't keep that symmetry.", "The lowest calculated mixture of competing phases rests on the fitted energy of Cr, with which that metal's compounds are usually off by 0.1 eV for each of its atoms, and seldom by over 0.3. Alloys and other metal-rich compounds of Cr are left out in r²SCAN+U, and one of them might lower the mixture."]}}